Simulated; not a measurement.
{"formula": "Mg5In2Ga", "space_group": "I4/mmm", "property": "electric field gradients and quadrupole couplings", "method": {"name": "r²SCAN", "program": "dft", "known_error": "In our tests on 74 crystals, 83 quadrupole couplings of various elements lay typically 10% from the measured ones, and within 25% four times in five, though small ones can be far off."}, "notes": ["Spin–orbit coupling is left out, which can move the gradients at and beside In. In our tests it moved some heavy elements' by next to nothing, and Bi's in Bi₂Se₃ by over half."], "caution": "Some of these results are doubtful; see the notes after them.", "values": {"sites": null}, "structure": {"cell": {"a": 4.47, "c": 17.186}, "sites": [["Mg", "2a", 0, 0, 0], ["Mg", "8g", 0, 0.5, 0.1197], ["In", "4e", 0, 0, 0.2479], ["Ga", "2b", 0, 0, 0.5]], "relaxed_in": "r²SCAN", "starting_structure": "a calculated one from the Alexandria database"}, "ground_state": {"method": "r²SCAN", "program": "dft", "energy_above_hull_meV_per_atom": 47, "magnetic_order": "none"}, "notes_on_the_results": {"notes": ["The gradients are for atoms at rest. Vzz is the tensor's principal value of largest size, in 10²¹ V/m², and η its asymmetry. C_Q is the size of eQVzz/h, for ⁶⁹Ga, which has spin 3/2 and Q = +171 mb (Stone, IAEA, INDC(NDS)-0833, 2021). A site's number counts its element's sites in the structure's order. None is given as a value, since a gradient at Ga didn't settle.", "The gradient at Ga didn't settle, since its Vzz of about +0.05 changes by 0.15 on a coarser mesh of k-points.", "Vzz at other sites: Mg1 −0.14, Mg2 +0.20 (with η = 0.99, so of unsure sign), In −2.50.", "At another element's site that isn't called unsure, a coarser mesh of k-points may change the gradient by up to a quarter, or by 0.04 × 10²¹ V/m² where it is small."]}, "run_times": {"this_property": ["r²SCAN single point with electric field gradients (8 atoms, 2,352 k-points): 8 s on 16 vCPUs (AMD EPYC).", "r²SCAN single point with electric field gradients (8 atoms, 1,125 k-points): 15 s on 4 vCPUs (AMD EPYC).", "Together these used 3.1 vCPU-minutes."]}}